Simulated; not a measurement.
{"formula": "La2AgZn6", "space_group": "Fm-3m", "property": "plasma frequency and Fermi velocity", "method": {"name": "r²SCAN", "program": "The DFT code and BoltzTraP2 26.3.1", "known_error": "In our tests on 28 metals, its plasma frequencies missed the measured ones by 13% in the median and were mostly too high, most of all in the magnets Fe and FeSn, at 1.7 and 2.6 times the measured."}, "notes": ["BoltzTraP2 interpolated the bands from 1903 irreducible k-points. The sums over the Fermi surface are at 300 K, without spin–orbit coupling. The plasma frequency is Drude's, unscreened. All electrons are taken to have one mean free path λ, which isn't calculated. Correlations that make electrons heavier are left out."], "values": {"plasma_frequency_eV": 3.47, "rms_fermi_velocity_1e5_m_per_s": 3.37, "resistivity_times_mean_free_path_1e-16_ohm_m2": 14.9}, "structure": {"cell": {"a": 9.037}, "sites": [["La", "8c", 0.25, 0.25, 0.25], ["Ag", "4a", 0, 0, 0], ["Zn", "24e", 0.2907, 0, 0]], "relaxed_in": "r²SCAN", "starting_structure": "a calculated one from the Alexandria database"}, "ground_state": {"method": "r²SCAN", "program": "dft", "energy_above_hull_meV_per_atom": 94, "magnetic_order": "none"}, "notes_on_the_results": {"notes": ["On their own k-mesh, these sums have 0.83 states per eV and atom at the Fermi level."]}, "run_times": {"this_property": ["r²SCAN single point with band energies, 3 runs (9 atoms, 6×6×6 k-mesh): from 5 s (bands at 22 k-points) to 11 s (bands at 120 k-points) on 4 vCPUs (AMD EPYC), summing to 23 s.", "r²SCAN single point with band energies, 8 runs (9 atoms, 6×6×6 k-mesh): from 9 s (bands at 680 k-points) to 49 s (bands at 1,903 k-points) on 16 vCPUs, summing to 3.0 min.", "BoltzTraP2, band interpolation and Boltzmann transport, 6 runs (9 atoms, 7 bands): from 3 s (22 irreducible k-points) to 50 s (1,903 irreducible k-points) on 4 vCPUs (AMD EPYC), summing to 78 s.", "Together these used 54 vCPU-minutes."]}}